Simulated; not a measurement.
{"formula": "Ta3N5", "space_group": "Cmcm", "property": "Bader charges", "method": {"name": "r²SCAN, with Bader's analysis of the density", "program": "our DFT code", "known_error": "In our tests on over 100 crystals, our DFT code's and VASP's mean charges of an element differed by 0.01 e in the median, and by about 0.3 e at most, in perchlorates, where our DFT code's match a calculation with all the electrons."}, "notes": ["Sites are numbered by element in the order of the structure's list, and are given only where an element's atoms differ by 0.05 e or more.", "A Bader charge is not an oxidation state: in a salt it's usually smaller, and in an alloy it also counts how the atoms share the space.", "Our own script averages the atoms' charges, and gives any maximum of the density on a bond between two like atoms of a non-metal or metalloid to those atoms.", "The values leave out spin–orbit coupling.", "The remaining notes are on the crystal's structure and ground state.", "The gap in r²SCAN is typically 20 to 30% too narrow, by our tests."], "values": {"mean_charges_e": {"Ta": 2.7, "N": -1.62}, "charges_of_unlike_sites_e": {"N1": -1.68, "N2": -1.56, "N3": -1.66}, "mean_basin_volumes_Å3": {"Ta": 10.0, "N": 14.4}}, "structure": {"cell": {"a": 3.873, "b": 10.261, "c": 10.296}, "sites": [["Ta", "4c", 0, 0.1968, 0.25], ["Ta", "8f", 0, 0.1333, 0.56], ["N", "4c", 0, 0.763, 0.25], ["N", "8f", 0, 0.047, 0.1188], ["N", "8f", 0, 0.3079, 0.0741]], "relaxed_in": "r²SCAN", "starting_structure": "a measured one from the Crystallography Open Database"}, "ground_state": {"method": "r²SCAN", "program": "our DFT code", "energy_above_hull_meV_per_atom": 0, "magnetic_order": "none"}, "run_times": {"this_property": ["Our DFT code, r²SCAN single point with Bader charges (16 atoms, 180 k-points): 13 s on 4 vCPUs (AMD EPYC)."]}}